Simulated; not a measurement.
{"formula": "Zn3Ti2O7", "space_group": "Cmc2_1", "property": "relaxed structure and formation energy", "method": {"name": "r²SCAN", "program": "dft", "known_error": "On oxides and halides in our tests, it missed measured formation enthalpies by 0.07 eV per atom and volumes by 1% on average. Its competing phases and elements may have used any of our builds. Put on one zero, their energies agreed within 0.13 meV per atom in nine of ten, but about one magnetic run in fifty ended in another state."}, "notes": ["A learned potential took the relaxation's first steps, and DFT finished it. No distortion of lower symmetry was looked for, except any that an order of spins or orbitals brings, so the crystal may be unstable against one.", "The hull is built from a list of measured and predicted phases of these elements, in the same method. Most of those were relaxed by a learned potential and then loosely by DFT, which in a few left the potential's cell as it was.", "In our tests the cohesive energies of 22 transition metals missed by 0.4 eV per atom on average, and a compound carries its elements' errors in proportion.", "A label such as Zn1 counts that element's sites, in the structure's order.", "The formation energy is relative to hcp Zn, ω-Ti (lower in r²SCAN than its usual form) and O₂ molecules.", "Our list of phases has no other structure of this formula, so none was compared.", "The relaxed crystal is itself among the listed phases, one from the Materials Project.", "The gap in r²SCAN is typically 20 to 30% too narrow, by our tests."], "structure": {"cell": {"a": 18.09, "b": 5.168, "c": 5.225}, "sites": [["Zn", "4a", 0, 0.2442, 0], ["Zn", "8b", 0.1991, 0.2717, 0.0772], ["Ti", "8b", 0.1037, 0.2527, 0.5421], ["O", "4a", 0, 0.1319, 0.5875], ["O", "8b", 0.0779, 0.4283, 0.2042], ["O", "8b", 0.1299, 0.0777, 0.8441], ["O", "8b", 0.2046, 0.3588, 0.4567]], "relaxed_in": "r²SCAN", "before_relaxation": {"source": "a calculated one from the Alexandria database", "space_group": "Cmc2_1", "cell": {"a": 18.248, "b": 5.268, "c": 5.323}, "sites": [["Zn", "4a", 0, 0.246, 0], ["Zn", "8b", 0.199, 0.2801, 0.0578], ["Ti", "8b", 0.1032, 0.2514, 0.5346], ["O", "4a", 0, 0.1293, 0.553], ["O", "8b", 0.0783, 0.4353, 0.1892], ["O", "8b", 0.1289, 0.0826, 0.8299], ["O", "8b", 0.2042, 0.3518, 0.4363]]}}, "values": {"formation_energy_eV_per_atom": -2.425, "energy_above_hull_meV_per_atom": 68, "cohesive_energy_eV_per_atom": 5.23, "band_gap_eV": 2.96, "gap_is_direct": false, "least_direct_gap_eV": 3.03, "density_g_per_cm3": 5.49, "volume_Å3_per_atom": 10.18, "magnetic_order": "none", "dimensions_of_bonding": 3, "is_polar": true, "nearest_neighbours_Å": {"Ti–O": 1.88, "Zn–O": 1.97}, "neighbours": {"Zn1": "8 O (4 at 2.00 to 2.23 and 4 at 2.63 to 2.69 Å) [1 more O at 3.12 Å]", "Zn2": "6 O (4 at 1.97 to 2.04 and 2 at 2.43 to 2.60 Å)", "Ti": "6 O at 1.88 to 2.05 Å [TiO₆ octahedron, angles 84 to 96°]", "O1": "2 Ti at 1.99 Å and 2 Zn at 2.00 and 2.23 Å", "O2 and O3": "2 Ti at 1.88 to 2.05 Å and 3 Zn (1 at 2.01 and 2 at 2.43 to 2.69 Å)", "O4": "1 Ti at 1.96 Å and 3 Zn (1 at 1.97, 1 at 2.01 and 1 at 2.04 Å)"}, "shortest_distances_of_other_pairs_Å": {"Zn–Ti": 2.98, "Zn–Zn": 3.17, "Ti–Ti": 3.65}, "lowest_mixture_of_other_formulas": [{"formula": "Zn2Ti3O8", "space_group": "P4_332", "share_of_atoms": 0.722, "formation_energy_eV_per_atom": -2.822, "structure_is_from": "the Materials Project"}, {"formula": "ZnO", "space_group": "P6_3mc", "share_of_atoms": 0.278, "formation_energy_eV_per_atom": -1.636, "structure_is_from": "the Materials Project"}], "energy_above_that_mixture_meV_per_atom": 68}, "notes_on_the_results": {"notes": ["Through its 8 O, Zn1 shares faces with 2 Ti, edges with 4 Zn and 4 Ti, and corners with 6 Zn and 2 Ti. Through its 6 O, Zn2 shares a face with 1 Ti, edges with 1 Zn and 2 Ti, and corners with 10 Zn (Zn–O–Zn 106 to 147°) and 2 Ti. Through its 6 O, Ti shares faces with 2 Zn, edges with 4 Zn, and corners with 3 Zn and 5 Ti (Ti–O–Ti 135 to 141°).", "No moments survive from a start with parallel spins.", "The band gap is indirect, from a point near k = (1, 0.43, 0) to the zone-boundary point k = (1, 0, 0). The least direct gap lies at a point near k = (0.33, 0, 0). Here k is in the reciprocal axes of the conventional cell."]}, "run_times": {"relaxation_and_ground_state": ["The learned potential PET-MAD, first guess at the structure, which DFT may not use (24 atoms): 11 s on 4 vCPUs (Intel Xeon).", "r²SCAN single point, 2 runs (24 atoms): 30 s (200 k-points) and 42 s (36 k-points, spin-polarised) on 4 vCPUs (Intel Xeon).", "r²SCAN relaxation (24 atoms, 36 k-points, 8 steps): 22 s on 4 vCPUs (AMD EPYC 9R45).", "r²SCAN single point with band energies, 2 runs (24 atoms, 36 k-points): 11 s (bands at 18 k-points) and 56 s (bands at 73 k-points) on 4 vCPUs.", "r²SCAN single point with band energies (24 atoms, 36 k-points, bands at 54 k-points): 14 s on 16 vCPUs (AMD EPYC).", "Together these used 15 vCPU-minutes."]}}